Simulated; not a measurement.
{"material": "amorphous Al₅₂Ti₂₆Zr₁₃Bi₉ oxide", "nominal_atomic_percent": {"Al": 19.29, "Bi": 3.34, "O": 62.89, "Ti": 9.65, "Zr": 4.82}, "how_its_cells_were_made": "The learned potential PET-MAD-S 1.6 cooled 6 melts of about 100 atoms (starting temperature 3300 to 3800 K) at 72 to 83 K/ps, with its pressure corrected to DFT's, to 45% of their starting temperature, and then to 300 K in a few ps. VASP, in r²SCAN+rVV10 without spin, then relaxed each glass's atoms and volume at 0 K. Springs kept the hot anions from pairing. So fast a quench leaves more disorder than a real glass has, and the composition may really crystallise or unmix.", "cell": "Number 5 of 6. One cell's values scatter about the glass's.", "atoms_in_the_cell": {"Al": 20, "Bi": 4, "O": 64, "Ti": 10, "Zr": 4}, "structure": {"method": "A learned potential's quench, last relaxed in r²SCAN+rVV10 by our DFT code.", "cubic_cell_side_angstrom": 10.588, "positions_angstrom": {"Al": [[1.27, 4.48, 10.01], [7.53, 1.55, 4.76], [8.11, 4.7, 5.58], [6.45, 2.14, 0.06], [4.9, 1.99, 4.75], [1.75, 7.08, 9.47], [5.13, 5.72, 6.35], [2.35, 3.18, 5.0], [10.16, 0.82, 6.43], [9.13, 2.39, 9.07], [6.09, 1.18, 7.73], [0.04, 4.0, 7.52], [5.85, 0.31, 2.84], [8.04, 6.07, 7.77], [2.55, 4.98, 7.2], [4.17, 4.37, 9.56], [2.17, 6.15, 1.35], [7.2, 4.94, 0.02], [2.05, 6.37, 4.27], [7.65, 9.93, 0.64]], "Bi": [[0.27, 8.01, 6.43], [3.07, 1.46, 10.33], [9.22, 7.15, 10.5], [5.15, 7.46, 9.45]], "O": [[2.74, 7.74, 8.1], [10.02, 4.83, 2.62], [9.75, 1.19, 10.19], [8.11, 5.64, 4.09], [7.24, 1.97, 8.98], [0.43, 8.35, 9.13], [4.87, 2.87, 10.46], [5.67, 5.33, 9.88], [9.12, 0.72, 5.04], [4.37, 1.2, 8.26], [2.29, 7.89, 0.63], [4.14, 3.6, 4.58], [1.23, 5.5, 8.24], [3.35, 6.08, 2.81], [5.11, 7.39, 6.91], [2.59, 3.36, 9.41], [1.21, 0.28, 6.02], [6.69, 10.12, 7.64], [1.71, 4.49, 3.95], [6.19, 1.74, 6.04], [0.71, 10.03, 0.49], [8.31, 5.25, 9.31], [4.33, 9.7, 10.56], [6.43, 0.63, 1.0], [9.29, 4.94, 6.85], [0.63, 6.12, 0.04], [7.98, 8.15, 3.41], [9.69, 10.1, 7.54], [4.22, 4.74, 7.72], [3.3, 1.75, 5.76], [5.43, 6.1, 4.57], [7.97, 5.91, 1.35], [9.77, 2.28, 7.37], [8.81, 7.56, 7.01], [9.65, 2.43, 2.39], [7.16, 8.27, 0.76], [6.83, 5.24, 6.68], [1.75, 4.36, 1.27], [7.15, 10.5, 4.02], [2.36, 8.16, 4.94], [3.11, 5.97, 5.83], [8.6, 9.6, 9.74], [9.9, 8.08, 1.78], [3.02, 5.75, 10.15], [8.2, 3.21, 4.69], [7.57, 3.34, 0.69], [0.36, 6.33, 5.1], [1.18, 6.98, 2.75], [1.56, 3.65, 6.55], [4.25, 0.7, 3.67], [6.29, 2.1, 3.45], [4.88, 7.16, 1.09], [5.44, 9.12, 2.61], [1.33, 1.93, 1.32], [1.58, 2.05, 3.87], [2.69, 9.5, 2.58], [6.07, 4.86, 2.35], [10.42, 3.64, 9.31], [1.65, 0.45, 8.67], [10.02, 8.67, 4.61], [3.69, 9.87, 6.39], [7.19, 7.5, 8.7], [0.41, 10.38, 3.0], [8.77, 10.46, 1.88]], "Ti": [[4.01, 8.78, 1.4], [4.66, 4.98, 3.43], [0.09, 10.13, 9.31], [1.03, 8.83, 1.9], [0.82, 3.48, 2.6], [10.37, 1.0, 1.44], [3.47, 8.01, 6.47], [8.03, 9.07, 8.02], [2.91, 0.64, 7.2], [8.88, 9.84, 3.67]], "Zr": [[2.27, 0.15, 4.18], [9.72, 6.8, 3.5], [6.51, 7.25, 2.41], [8.15, 3.96, 2.7]]}}, "density": {"method": "The volume that VASP's r²SCAN+rVV10 gave after the learned potential's quench.", "known_error": "It was 4% from the measured density (root mean square) in 45 oxide glasses and dense films.", "g_per_cm3": 4.54}, "thermal_conductivity": {"method": "Calculated by the harmonic theory of Allen and Feldman, in r²SCAN+rVV10 without spin, by our plane-wave PAW DFT code. That relaxed the cell's atoms again at its volume, to 0.003 eV/Å, and found its force constants by perturbation theory, at 500 eV and Γ. They were interpolated to 4×4×4 wavevectors, with the long-ranged forces of the Born charges. A mode's diffusivity sums its couplings to the others by the heat flux, and we gave that sum's delta function a Gaussian's standard deviation of 1.3 meV, which is four spacings of the lower half of the modes. The modes have Bose–Einstein statistics, and the structure is frozen at every temperature. Anharmonicity, the long free paths of sound waves, any electrons' heat and a film's interfaces are left out.", "known_error": "It usually reads low, and it failed its check on films. For about 55 bulk oxide glasses at room temperature, it gave a median 0.8 of the measured value, and 0.65 to 1.1 for eight in ten. About a quarter of those were measured as diffusivities, which we multiplied by our own heat capacities. For 19 oxide and nitride films the median was 0.8 too, but that range was 0.5 to 1.6, and it predicted the changes between one laboratory's films no better than assuming none. In–Zn and In–Ga–Zn oxides read 0.45 to 0.75, and no oxide of Hf or Zr could be checked. Other temperatures are nearly unchecked, and the cold values can be much lower still, as Si₃N₄'s was at 100 K.", "at_300_k_w_per_m_k": 1.13, "along_x_y_and_z_at_300_k_w_per_m_k": [1.18, 1.12, 1.1], "by_temperature_w_per_m_k": {"100 K": 0.444, "150 K": 0.696, "200 K": 0.889, "250 K": 1.03, "300 K": 1.13, "400 K": 1.26, "500 K": 1.34, "600 K": 1.38}}, "dielectric_response": {"method": "Perturbation theory in r²SCAN+rVV10 by our DFT code, on a shifted 2×2×2 mesh, with the ions' part from the harmonic modes at Γ. One soft mode can dominate that part in a cell.", "known_error": "These weren't themselves checked against measurements. In 356 oxide cells both constants were a median 2% above those of a method in VASP, whose static constant erred by about 25% against measured oxides. That one was 1.6 to 1.8 times too high for five of nine films with much La or Zr, and only 0.4 to 0.6 of the four highest measured constants, those of Nb₂O₅, SrTa₂O₆, LaLuO₃ and a bismuth borate.", "electronic_dielectric_constant": 4.08, "static_dielectric_constant": 18.2, "mean_born_charges_e": {"Al": 3.05, "Bi": 4.38, "O": -2.23, "Ti": 4.41, "Zr": 4.99}}, "run_times": ["r²SCAN+rVV10 relaxation, perturbation theory with a field and Allen–Feldman sums in our DFT code (102 atoms): 554 s on 16 vCPUs (AMD EPYC)."]}